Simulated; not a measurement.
{"material": "amorphous ZrO₂", "defect": "Cu in place of Zr", "method": "These results are calculated by density functional theory, in the hybrid HSE06 unless a key names another functional. The film is modelled by 6 periodic cells, with no surface, which were chosen from 12 for a low energy and a wide gap. First the learned potential PET-MAD-S 1.6 quenched them from the melt at about 70 K/ps, with springs to keep hot anions from pairing. r²SCAN then aged each by keeping whichever of over 100 local disturbances lowered it, and r²SCAN+rVV10 relaxed it to zero stress. Plain r²SCAN then relaxed its atoms once more. Each site is a random Zr atom of a cell. The film only relaxes about the defect, and isn't melted or annealed with it, so an impurity that was there during growth may be bonded otherwise. Our plane-wave PAW DFT code relaxed each charge at fixed volume and spin, first in r²SCAN (500 eV) from distorted starts and from the neighbouring charges' structures, and then in HSE06 (450 eV) from the best of those, and at some sites also from the bond that two holes make in the cell with nothing added, at Γ. Spin–orbit coupling and zero-point motion are left out. Charged cells have Kumagai and Oba's correction, and vertical levels that of Gake et al., both in our own code, with the film's dielectric constants from perturbation theory in r²SCAN, at Γ in one to three of its cells. A carrier that is trapped away from the defect gets a point charge of its own, even in a neutral cell. Where such a neutral has one pair and no spin, the defect's point charge is shifted by the dipole of the ions' moves. With a distant carrier the correction is rough, and can be off by more than the error stated below.", "known_error": "In our tests, mostly on vacancies, H and main-group guests in oxides and nitrides, a site's thermodynamic level in HSE06 moved by 0.05 eV in VASP at the same structures (root mean square), by 0.2 in a cell four times as large, and by 0.2 with 60% more starts, which moved a mean of six sites by 0.1. Most hardly moved, and a few by 1 eV or more. Those starts moved HSE06's vertical levels by 0.4 eV, and formation energies in both HSE06 and r²SCAN by 0.2, apart from two sites in Si₃N₄. Where we compared them, HSE06's gaps of such cells lay from about 1.5 eV under measured ones (SiO₂ and AlN) to about 1 over (Nb₂O₅), so whether a level near an edge is in a real film's gap isn't settled.", "check_against_measurements": "In HSE06, eleven vertical levels in amorphous oxides were 0.9 eV from measured absorption, photoemission and detrapping energies (root mean square), which misses our bar of 0.6, though an absorption also has the attraction that these leave out. The error in a change was 1.2 eV, against 2.1 for predicting none. HSE06's thermodynamic levels in two silicate glasses failed against redox potentials in melts: under 80% of pairs were in order, and changes were worse than predicting none. A melt compensates each charge and these cells don't, and the errors follow the defect's charge, by about 1 eV for each unit.", "definitions": "A level is the Fermi level at which two relaxed charges are equal in energy, whatever barrier lies between them. A vertical level keeps the atoms of its first charge, and has no attraction between electron and hole. Each method's edges are its own highest filled and lowest empty levels of the same cell with nothing added. They can be tail states, and they and the film's own traps can lie on the miscoordinated atoms that a fast quench leaves. U is the level at which a charge gains an electron less that at which it loses one. It is given only at sites where every carrier is on or beside the defect, and the spin on the Cu changes in both steps with no bond between anions made or broken, so its mean needn't be the difference of the mean levels. A carrier counts as spread if under about half of it lies in a sphere of 15 atoms' volume. So small a cell can't hold a shallow, hydrogen-like state. A state with no unpaired electron is spin-restricted. Some vertical levels' final states were also tried with two unpaired electrons, of parallel or opposed spins, and the lowest that is on or beside the defect counts. Each method has its own state of each charge, which is the lowest that it found before any correction, except that one with a spread carrier has to be 0.7 eV lower to count, and one with a carrier trapped elsewhere 0.5 eV. Charges that weren't tried can be lower, as the film itself can trap further carriers. A bond is any contact within 0.45 Å of the covalent radii's sum that no third atom bridges at over 80°. But two cations, or two anions, that have two N or O neighbours in common count as bonded only if they share a filled orbital near the gap. Formation energies have the Fermi level at the method's own valence edge, and exchange atoms with fcc Cu and ω-Zr. They leave out what the glass itself gained, where undoing the defect shows a gain. If the Cu held all the change, its formal valence would be the charge plus 4. An atom's spin or share is that in its Voronoi cell. Where a state lists contacts between the film's cations, two that have an N or O neighbour in common appear only if they share a filled orbital near the gap. A real bond can be missing from that list.", "charges_tried": ["0", "−1", "−2", "−3"], "site": "1 of 6", "place_angstrom": [9.77, 7.43, 2.54], "bonds_of_the_Zr_that_was_there_in_r2scan": "O at 2.10, O at 2.11, O at 2.12, O at 2.21, O at 2.24, O at 2.30, O at 2.67 Å", "the_host_cells_atoms_by_number_of_bonds_in_r2scan": {"O": {"2": 1, "3": 48, "4": 23}, "Zr": {"5": 1, "6": 12, "7": 23}}, "structure_before_relaxing_made_from_the_r2scan_host": {"lattice_angstrom": [[10.781, -0.243, 0.271], [-0.239, 11.402, 0.036], [0.272, 0.034, 10.858]], "positions_angstrom": {"O1": [11.08, 0.84, 10.55], "O2": [0.97, 1.37, 7.25], "O3": [10.12, 6.13, 8.56], "O4": [5.57, 4.63, 1.1], "O5": [1.54, 9.35, 1.35], "O6": [9.0, 8.12, 9.72], "O7": [5.75, 11.24, 7.45], "O8": [2.54, 5.81, 5.42], "O9": [9.94, 6.13, 0.72], "O10": [10.01, 3.56, 1.99], "O11": [0.52, 10.02, 9.43], "O12": [8.1, 4.27, 5.64], "O13": [11.04, 8.69, 3.85], "O14": [5.45, 4.95, 3.89], "O15": [10.36, 9.97, 7.36], "O16": [4.99, 7.62, 0.93], "O17": [-0.52, 7.84, 6.15], "O18": [5.62, 1.86, 1.36], "O19": [8.41, 4.07, 10.84], "O20": [6.07, 11.73, 3.92], "O21": [2.15, 5.17, 8.2], "O22": [10.06, 2.67, 4.63], "O23": [7.68, 6.67, 6.72], "O24": [0.89, 3.88, 10.21], "O25": [4.41, 1.62, 6.08], "O26": [2.54, 5.73, 0.32], "O27": [3.29, 10.88, 4.7], "O28": [9.12, -0.2, 4.6], "O29": [1.23, 0.35, 2.14], "O30": [2.76, -0.11, 10.47], "O31": [3.28, 3.02, 0.6], "O32": [5.83, 7.79, 3.59], "O33": [5.27, 1.02, 9.83], "O34": [-0.43, 5.56, 4.37], "O35": [0.93, 6.89, 2.11], "O36": [8.14, 5.87, 2.97], "O37": [4.39, 6.22, 8.71], "O38": [1.71, 8.08, 8.19], "O39": [9.53, 9.22, 1.45], "O40": [6.79, 6.54, 9.44], "O41": [3.18, 8.34, 5.77], "O42": [7.19, 1.91, 5.92], "O43": [7.02, 2.24, 8.62], "O44": [8.09, 4.61, 8.17], "O45": [1.83, 4.36, 2.76], "O46": [7.95, 9.43, 6.35], "O47": [5.34, 3.95, 9.29], "O48": [3.11, 2.7, 8.68], "O49": [8.62, 0.52, 7.54], "O50": [9.14, 12.41, 2.06], "O51": [3.34, 8.42, 10.37], "O52": [5.46, 3.86, 6.73], "O53": [7.6, 7.27, 0.99], "O54": [1.35, 13.51, 4.16], "O55": [4.26, 8.84, 8.1], "O56": [7.71, 1.47, 0.09], "O57": [8.6, 8.17, 4.15], "O58": [2.2, 3.26, 6.22], "O59": [4.01, -0.4, 2.04], "O60": [6.9, -1.09, 1.78], "O61": [2.76, 11.06, 7.49], "O62": [4.19, 2.66, 3.62], "O63": [8.66, 10.75, 9.94], "O64": [9.89, 2.33, 8.91], "O65": [3.8, 6.16, 2.57], "O66": [6.35, 9.64, 9.93], "O67": [5.17, 6.74, 6.21], "O68": [7.3, 2.79, 3.3], "O69": [0.91, -0.24, 4.74], "O70": [3.38, 8.62, 3.16], "O71": [10.54, 3.9, 6.92], "O72": [5.75, 9.67, 5.21], "Zr73": [6.19, 6.28, 2.16], "Zr74": [4.95, 2.17, 7.93], "Zr75": [7.76, 9.18, 0.33], "Zr76": [7.16, 0.15, 9.12], "Zr77": [3.02, 6.83, 7.28], "Zr78": [8.75, 6.02, 10.06], "Zr79": [0.27, 10.77, 0.55], "Zr80": [10.62, 0.96, 3.77], "Zr81": [2.57, 9.82, 9.11], "Zr82": [2.13, -1.22, 3.24], "Zr83": [5.73, 3.05, 4.8], "Zr84": [5.13, 9.99, 3.16], "Zr85": [10.4, 0.12, 8.64], "Zr86": [6.22, 5.5, 7.68], "Zr87": [3.86, 4.08, 2.33], "Zr88": [1.07, 3.33, 8.03], "Zr89": [9.64, 2.4, 0.26], "Zr90": [5.27, 7.92, 9.79], "Zr91": [7.38, -0.11, 5.74], "Zr92": [3.96, 6.89, 4.46], "Zr93": [7.01, 7.96, 5.35], "Zr94": [8.51, 2.8, 7.26], "Zr95": [2.76, 7.63, 1.37], "Zr96": [10.51, 8.19, 8.39], "Zr97": [3.4, 4.5, 9.7], "Zr98": [1.14, 4.1, 4.72], "Zr99": [0.68, 5.1, 1.08], "Zr100": [4.07, 1.07, 11.47], "Zr101": [4.12, 10.05, 6.43], "Zr102": [8.82, 4.11, 3.72], "Zr103": [6.63, 3.13, 10.69], "Zr104": [2.4, 1.22, 5.74], "Zr105": [7.3, 1.0, 2.21], "Zr106": [9.49, 5.68, 6.56], "Zr107": [9.9, 9.42, 5.4], "Cu108": [9.77, 7.43, 2.54]}}, "gap_in_hse06_ev": 5.28, "gap_in_r2scan_ev": 4.11, "levels": [{"charges": "0/−1", "above_valence_edge_in_hse06_ev": 2.29, "below_conduction_edge_in_hse06_ev": 2.99, "above_valence_edge_in_r2scan_ev": 0.81, "notes_on_hse06": ["Here a carrier lies mainly on the film's atoms beyond the defect's first neighbours at charge 0, in a trap that the film has anyway or that the defect made."]}, {"charges": "−1/−2", "above_valence_edge_in_hse06_ev": 1.18, "below_conduction_edge_in_hse06_ev": 4.1, "above_valence_edge_in_r2scan_ev": 0.93, "notes_on_hse06": ["Here the spin changes on the atoms beside the Cu, and hardly on the Cu itself."]}, {"charges": "−2/−3", "above_valence_edge_in_hse06_ev": 3.4, "below_conduction_edge_in_hse06_ev": 1.88, "above_valence_edge_in_r2scan_ev": 2.5}, {"charges": "0/−2", "above_valence_edge_in_hse06_ev": 1.74, "below_conduction_edge_in_hse06_ev": 3.54, "above_valence_edge_in_r2scan_ev": 0.87, "notes_on_hse06": ["Here a carrier lies mainly on the film's atoms beyond the defect's first neighbours at charge 0, in a trap that the film has anyway or that the defect made."]}], "vertical_levels": [{"from_charge": "−1", "to_charge": "−2", "above_valence_edge_in_hse06_ev": 2.46, "below_conduction_edge_in_hse06_ev": 2.82}, {"from_charge": "−2", "to_charge": "−1", "above_valence_edge_in_hse06_ev": 0.25, "below_conduction_edge_in_hse06_ev": 5.03}, {"from_charge": "−2", "to_charge": "−3", "above_valence_edge_in_hse06_ev": 4.82, "below_conduction_edge_in_hse06_ev": 0.46}, {"from_charge": "−3", "to_charge": "−2", "above_valence_edge_in_hse06_ev": 2.23, "below_conduction_edge_in_hse06_ev": 3.05}], "states_in_hse06": [{"charge": "0", "unpaired_electrons": 1, "carriers": "some trapped elsewhere in the film", "lowest_of_the_charges_tried_at_fermi_levels": "below 1.74 eV", "formation_energy_in_r2scan_ev": 10.93, "correction_included_in_hse06_ev": 0.08, "bonds_of_the_added_Cu": "O at 1.88, O at 1.89, O at 1.95, O at 2.01 Å", "new_bonds_between_anions": ["O14–O36 at 1.46 Å"], "atoms_with_most_spin": [{"atom": "Cu108", "spin": 0.76}], "trapped_pairs": [{"what": "two holes, in a new bond", "mainly_on": [{"atom": "O14", "from_the_added_atom_angstrom": 4.9, "bonds": "O at 1.46, Zr at 2.24, Zr at 2.37 Å"}, {"atom": "O36", "from_the_added_atom_angstrom": 3.4, "bonds": "O at 1.46, Zr at 2.21, Zr at 2.26, Zr at 2.59 Å"}]}], "other_minima": [{"uncorrected_energy_over_this_in_hse06_ev": 1.29, "unpaired_electrons": 3}, {"uncorrected_energy_over_this_in_hse06_ev": 1.53, "unpaired_electrons": 1}, {"uncorrected_energy_over_this_in_hse06_ev": 1.54, "unpaired_electrons": 3}, {"uncorrected_energy_over_this_in_hse06_ev": 1.56, "unpaired_electrons": 3}, {"uncorrected_energy_over_this_in_hse06_ev": 1.83, "unpaired_electrons": 3}], "unpaired_electrons_tried_in_either_method": [1, 3], "starts": {"HSE06": 9, "r²SCAN": 23}, "largest_force_ev_per_angstrom": 0.047, "relaxed_positions_of_atoms_that_moved_over_0.15_angstrom": {"O9": [10.06, 6.05, 0.3], "O10": [9.88, 3.77, 1.91], "O12": [8.16, 4.11, 5.65], "O13": [11.4, 8.73, 4.16], "O14": [6.1, 5.19, 3.94], "O22": [10.16, 2.75, 4.53], "O23": [7.56, 6.6, 6.54], "O26": [2.61, 5.61, 0.41], "O36": [7.4, 5.76, 3.65], "O39": [9.42, 9.62, 1.4], "O40": [6.73, 6.64, 9.32], "O46": [8.02, 9.37, 6.23], "O50": [9.14, 12.63, 2.15], "O53": [7.53, 7.1, 0.94], "O57": [8.88, 8.05, 4.17], "O62": [4.29, 3.24, 3.73], "O67": [4.99, 6.66, 6.22], "Zr73": [6.03, 6.34, 2.02], "Zr83": [5.89, 3.02, 4.87], "Zr87": [3.62, 4.12, 2.15], "Zr92": [3.91, 7.05, 4.49], "Zr93": [7.2, 7.9, 5.09], "Zr99": [0.58, 5.23, 0.96], "Cu108": [10.52, 7.15, 3.62]}}, {"charge": "−1", "unpaired_electrons": 2, "carriers": "on or beside the defect", "formation_energy_in_r2scan_ev": 11.74, "correction_included_in_hse06_ev": 0.19, "bonds_of_the_added_Cu": "O at 1.87, O at 1.89, O at 1.94, O at 1.96 Å", "atoms_with_most_spin": [{"atom": "Cu108", "spin": 0.78}, {"atom": "O35", "spin": 0.72, "from_the_added_atom_angstrom": 1.9, "bonds": "Cu at 1.89, Zr at 2.17, Zr at 2.23 Å"}, {"atom": "O45", "spin": 0.22, "from_the_added_atom_angstrom": 3.6, "bonds": "Zr at 2.11, Zr at 2.13, Zr at 2.31 Å"}], "other_minima": [{"uncorrected_energy_over_this_in_hse06_ev": 0.07, "unpaired_electrons": 0}, {"uncorrected_energy_over_this_in_hse06_ev": 1.01, "unpaired_electrons": 0, "carriers": "some trapped elsewhere in the film"}, {"uncorrected_energy_over_this_in_hse06_ev": 2.42, "unpaired_electrons": 2, "carriers": "some trapped elsewhere in the film"}], "unpaired_electrons_tried_in_either_method": [0, 2], "starts": {"HSE06": 6, "r²SCAN": 18}, "largest_force_ev_per_angstrom": 0.021, "relaxed_positions_of_atoms_that_moved_over_0.15_angstrom": {"O9": [10.09, 6.09, 0.39], "O10": [9.93, 3.7, 1.94], "O13": [11.39, 8.71, 4.21], "O14": [5.12, 4.87, 4.03], "O23": [7.57, 6.61, 6.55], "O35": [1.09, 6.77, 2.33], "O36": [7.71, 5.73, 3.22], "O39": [9.42, 9.64, 1.38], "O40": [6.77, 6.63, 9.3], "O45": [1.78, 4.51, 2.8], "O50": [9.1, 12.6, 2.14], "O53": [7.5, 7.14, 0.85], "O57": [8.9, 8.1, 4.21], "O62": [4.2, 2.55, 3.5], "O67": [5.0, 6.59, 6.27], "Zr93": [7.21, 7.94, 5.14], "Zr99": [0.57, 5.18, 0.94], "Cu108": [10.54, 7.1, 3.81]}}, {"charge": "−2", "unpaired_electrons": 1, "carriers": "on or beside the defect", "lowest_of_the_charges_tried_at_fermi_levels": "above 1.74 eV and below 3.40 eV", "formation_energy_in_r2scan_ev": 12.67, "correction_included_in_hse06_ev": 0.52, "bonds_of_the_added_Cu": "O at 1.88, O at 1.90, O at 1.96, O at 2.03 Å", "atoms_with_most_spin": [{"atom": "Cu108", "spin": 0.76}], "other_minima": [{"uncorrected_energy_over_this_in_hse06_ev": 0.16, "unpaired_electrons": 1}], "unpaired_electrons_tried_in_either_method": [1], "starts": {"HSE06": 3, "r²SCAN": 15}, "largest_force_ev_per_angstrom": 0.039, "relaxed_positions_of_atoms_that_moved_over_0.15_angstrom": {"O9": [10.06, 6.01, 0.32], "O10": [9.94, 3.72, 1.94], "O13": [11.37, 8.73, 4.17], "O14": [5.13, 4.87, 4.02], "O23": [7.58, 6.61, 6.55], "O36": [7.71, 5.73, 3.19], "O39": [9.42, 9.63, 1.37], "O40": [6.75, 6.64, 9.29], "O50": [9.11, 12.61, 2.14], "O53": [7.49, 7.14, 0.84], "O57": [8.87, 8.11, 4.2], "O62": [4.21, 2.54, 3.5], "O67": [5.01, 6.61, 6.26], "Zr93": [7.19, 7.94, 5.15], "Zr99": [0.61, 5.23, 1.01], "Cu108": [10.47, 7.15, 3.62]}}, {"charge": "−3", "unpaired_electrons": 0, "carriers": "on or beside the defect", "lowest_of_the_charges_tried_at_fermi_levels": "above 3.40 eV", "formation_energy_in_r2scan_ev": 15.18, "correction_included_in_hse06_ev": 0.94, "bonds_of_the_added_Cu": "O at 1.99, O at 2.04, O at 2.40 Å", "other_minima": [{"uncorrected_energy_over_this_in_hse06_ev": 0.28, "unpaired_electrons": 0}], "unpaired_electrons_tried_in_either_method": [0, 2], "starts": {"HSE06": 2, "r²SCAN": 13}, "largest_force_ev_per_angstrom": 0.013, "relaxed_positions_of_atoms_that_moved_over_0.15_angstrom": {"O7": [5.85, 11.02, 7.38], "O8": [2.07, 5.84, 5.58], "O9": [10.05, 6.25, 0.68], "O10": [9.93, 3.77, 2.02], "O13": [11.8, 8.55, 4.42], "O14": [5.4, 4.65, 3.76], "O16": [4.88, 7.47, 0.82], "O23": [7.58, 6.57, 6.41], "O27": [3.44, 10.85, 4.66], "O32": [6.08, 8.12, 3.21], "O35": [1.24, 6.93, 2.32], "O36": [7.65, 5.97, 3.47], "O37": [4.34, 6.2, 8.89], "O39": [9.44, 9.62, 1.38], "O40": [6.85, 6.65, 9.23], "O45": [1.81, 4.42, 2.95], "O46": [8.09, 9.3, 6.11], "O50": [9.15, 12.6, 2.1], "O51": [3.4, 8.61, 10.35], "O53": [7.43, 7.17, 0.88], "O56": [7.77, 1.63, 0.15], "O57": [9.03, 8.28, 3.97], "O60": [6.87, -0.95, 1.69], "O61": [2.83, 10.96, 7.34], "O62": [4.13, 2.5, 3.61], "O65": [3.78, 6.27, 2.81], "O67": [4.93, 6.48, 6.42], "O70": [3.43, 8.74, 3.03], "O72": [5.85, 9.56, 5.14], "Zr73": [5.96, 6.29, 2.3], "Zr78": [8.71, 6.14, 10.16], "Zr82": [2.27, -1.06, 3.18], "Zr83": [5.72, 2.89, 4.76], "Zr87": [3.82, 4.08, 2.49], "Zr91": [7.47, -0.22, 5.71], "Zr92": [2.29, 7.18, 4.13], "Zr93": [7.33, 7.87, 4.86], "Zr95": [2.86, 7.7, 1.26], "Zr98": [1.0, 4.01, 4.83], "Zr99": [0.62, 5.29, 1.21], "Zr101": [4.21, 9.86, 6.33], "Zr102": [8.74, 4.26, 3.75], "Zr107": [10.1, 9.37, 5.39], "Cu108": [9.69, 7.42, 2.3]}}]}